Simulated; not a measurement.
{"formula": "CuAs2", "space_group": "P2_1/c", "property": "effective masses", "method": {"name": "r²SCAN without spin–orbit coupling or phonons, as the bare bands' conductivity masses, averaged over each edge's carriers at 300 K", "program": "The DFT code and BoltzTraP2 26.3.1"}, "notes": ["A carrier's mass is the harmonic mean over directions.", "The distance to the next band is the least at one k-point, among the states within 0.1 eV of the edge.", "Coordinates of k are in the reciprocal axes of the conventional cell."], "caution": "Some of these results are doubtful; see the notes after them.", "structure": {"cell": {"a": 6.069, "b": 5.156, "c": 8.036, "beta": 112.06}, "sites": [["Cu", "4e", 0.1483, 0.0146, 0.431], ["As", "4e", 0.2237, 0.7162, 0.6983], ["As", "4e", 0.4013, 0.1325, 0.077]], "relaxed_in": "r²SCAN", "starting_structure": "a calculated one from the Alexandria database"}, "values": {"electron_mass_mₑ": 0.23, "electron_masses_by_direction_mₑ": {"at 20° from [101]": 0.19, "across that direction": 0.26}, "electron_density_of_states_mass_mₑ": 0.6, "effective_density_of_conduction_states_at_300_K_per_cm3": 1.2e+19, "conduction_bottom_at": "near k = (0.36, 0.44, 0.29)", "distance_to_the_next_conduction_band_eV": 0.0, "hole_mass_mₑ": 0.4, "hole_masses_by_direction_mₑ": {"along b": 0.32, "at 9° from the normal to the bc plane": 0.34, "at 9° from c": 0.76}, "hole_density_of_states_mass_mₑ": 1.7, "effective_density_of_valence_states_at_300_K_per_cm3": 5.5e+19, "valence_top_at": "Γ", "distance_to_the_next_valence_band_eV": 0.18}, "ground_state": {"method": "r²SCAN", "program": "dft", "energy_above_hull_meV_per_atom": 4, "magnetic_order": "none"}, "notes_on_the_results": {"notes": ["The gap of these bands, 0.63 eV, is well under HSE06's with spin–orbit coupling, 1.08, so a light band's mass is probably too light.", "The remaining notes are on the crystal's structure and ground state.", "At its size, the gap in r²SCAN is typically 20 to 40% too narrow, by our tests, and can be under half the real one."], "on_the_method": {"known_error": "These bands' gap is far from HSE06's, which our tests don't cover, and a light band's mass can then be off by a factor of two or more."}}, "run_times": {"this_property": ["r²SCAN single point with band energies, 6 runs (12 atoms, 100 k-points): from 10 s (bands at 78 k-points) to 22 s (bands at 320 k-points) on 16 vCPUs (AMD EPYC), summing to 99 s.", "r²SCAN single point with band energies (12 atoms, 100 k-points, bands at 2 k-points): 19 s on 4 vCPUs (AMD EPYC).", "BoltzTraP2, band interpolation and Boltzmann transport (12 atoms, 4 bands, 650 irreducible k-points): 25 s on 4 vCPUs (Intel Xeon).", "Together these used 29 vCPU-minutes."]}}